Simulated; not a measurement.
{"formula": "CsRbGeF6", "space_group": "P312", "property": "spin–orbit splittings at the band edges", "method": {"name": "r²SCAN with spin–orbit coupling", "program": "dft", "known_error": "In our tests on 11 semiconductors with no atom heavier than tellurium, r²SCAN's split-off energies were typically 5% under the measured ones (in Carrier and Wei, arXiv:cond-mat/0403409), while its gaps are usually too narrow, and its spin splittings have had only one test against measurement (Sakano et al., arXiv:1205.3005)."}, "notes": ["The bands, and so the gap, were made self-consistent with spin–orbit coupling, with no atom moved.", "The remaining notes are on the crystal's structure and ground state.", "The gap of a halide in r²SCAN is typically 25 to 35% too narrow, by our tests."], "structure": {"cell": {"a": 6.41, "c": 5.535}, "sites": [["Cs", "1a", 0, 0, 0], ["Rb", "1d", "1/3", "2/3", 0.5], ["Ge", "1f", "2/3", "1/3", 0.5], ["F", "6l", 0.4342, 0.1033, 0.6874]], "relaxed_in": "r²SCAN", "starting_structure": "a calculated one from the Alexandria database"}, "values": {"r²SCAN_gap_without_the_coupling_eV": 6.75, "r²SCAN_gap_with_the_coupling_eV": 6.74, "valence_top_at": "Γ", "conduction_bottom_at": "Γ", "valence_spin_splitting_meV": 0, "valence_spin_splitting_coefficient_α_eV_Å": "under 0.05", "conduction_spin_splitting_meV": 0, "conduction_spin_splitting_coefficient_α_eV_Å": "under 0.05"}, "ground_state": {"method": "r²SCAN", "program": "dft", "energy_above_hull_meV_per_atom": 69, "magnetic_order": "none"}, "notes_on_the_results": {"notes": ["Without the coupling, the valence edge at Γ has three levels within 55 meV. With it, the second pair of levels there lies 44 meV lower than the first, and the third 70 meV lower. The closest fit to one threefold level has a split-off energy of 33 meV. That doesn't count as a value, since unrelated levels can fit so small an energy by chance.", "Without the coupling, the conduction edge isn't a threefold level that lies clear of the other bands, so it gets no split-off energy.", "Spins at the valence edge: the band's two branches lie within 1 meV of each other. Near Γ they have no splitting that is linear in k, or one with a coefficient under 0.05 eV Å. The fit gives about 0.005, which is too small to be resolved here.", "Spins at the conduction edge: the band's two branches lie within 1 meV of each other. Near Γ they have no splitting that is linear in k, or one with a coefficient under 0.05 eV Å."]}, "run_times": {"this_property": ["r²SCAN+SOC single point with band energies (9 atoms, 4×4×4 k-mesh, with a search for the band edges over many further k-points): 23 s on 16 vCPUs (Intel Xeon)."]}}